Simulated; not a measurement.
{"step": "Pt(CH3)3(Cp)* → Pt(CH3)3* + (Cp)*", "covered_by": "Pt*, 28 in the cell, or 17.7 a nm²", "abbreviations": {"Cp": "cyclopentadienyl, C5H5"}, "face": "PtSi(011)", "about": "Part of a network of reactions for the thermal atomic layer deposition of PtSi on itself. The slab was cut from the crystal at rev-vdW-DF2's lattice (a = 5.657, b = 3.626, c = 5.967 Å), and is 8.2 Å thick, with its lowest 50% of atoms held and Si outermost. In rev-vdW-DF2 it had the lowest surface energy of 37 endings of 9 low-index faces that aren't polar, each in its smallest cell, at chemical potentials midway between those of the film's equilibria with its two neighbouring solids. In rev-vdW-DF2's tests of this slab with Cl, CO and an adatom, a finer k-mesh than the energies' moved an energy of adsorption by up to 0.02 eV (1.4%), and more held layers by 0.11 eV (9.7%), where the percentages are of those energies' mean size.", "method": "Plane-wave PAW DFT in our DFT code. rev-vdW-DF2 made the structures and vibrations, from starts that learned potentials proposed, and r²SCAN+rVV10, optB88-vdW and RPBE are single points on those structures. optB88-vdW is close kin to rev-vdW-DF2, so their agreement shows little. RPBE has no dispersion, so it binds large fragments too weakly, to the slab and to each other. A star marks what is adsorbed. Energies are electronic, with no zero-point energy unless they say so. PET-MAD ran with D3 dispersion. The slab is Pt48Si48, with its lowest 48 atoms held, in a cell of 1.58 nm² by 30 Å, with a dipole correction. Its k-mesh is 2×2 shifted for structures and 2×2 shifted for energies, which are extrapolated from a Gaussian smearing of 0.2 eV. Each energy had a search for lower electronic states. rev-vdW-DF2's also tested for a magnet, and the other methods have spin only where it found one. In a bond or a structure the slab's atoms are marked (s) and the layer's (l), and z is from the slab's highest atom under the layer alone. Atoms count as bonded within 1.22 times the sum of their covalent radii plus 0.1 Å, and hollows of different stacking aren't told apart. Wavenumbers are with the slab held still, so by the reduced mass the stretch of a bond to one of its atoms is too low, by up to about half where that atom is much the lighter. The layer is held still too, so the stretch of a heavy atom's bond to one of its light atoms can be several times too low. The layer serves as the surface. Its atoms stay near their places in the lowest arrangement found in which all touch the slab, and none of the slab's moves by over about 1.8 Å. Each energy is taken against that layer alone. Whatever the equation names is added to the whole layer. Whether such a layer would form, or last at a process's temperature, isn't tested here. Each reactant and product is at its lowest found, in a cell of its own with the whole layer. But Pt(CH3)3(Cp)* was sought by landing the free molecule, so a lower form may lie behind a barrier. A path may pass through such a form, and the values still count from the given one.", "the_layer_alone_in_rev-vdW-DF2": {"copies_by_their_bonds": {"Pt to 1 Si": 14, "Pt to 1 Pt and 2 Si": 4, "Pt to 2 Pt and 1 Si": 4, "Pt to 1 Pt and 1 Si": 4, "Pt to 3 Pt and 2 Si": 2}, "contacts_of_bonding_length_between_copies": {"Pt–Pt": 84}, "it_rebuilds_the_face": "It moves atoms of the slab by up to about 1.1 Å."}, "search": "The learned potential PET-MAD began 32 scans, and refined the lowest. Another search began from a low pose of Pt(CH3)3(Cp)* that DFT had relaxed. DFT tried only the lowest few paths, and a lower one may exist. Moves between sites are taken to be faster than the step.", "known_errors": ["Against 15 barriers of small molecules on Ru, Rh, Ir and NiAl, derived from measurements (three are those of functionals that match molecular beams, one of them RPBE), the mean absolute error was 0.41 eV (46% of the mean size) in rev-vdW-DF2, 0.50 (55%) in r²SCAN+rVV10, 0.35 (39%) in optB88-vdW and 0.16 (18%) in RPBE. On average rev-vdW-DF2 put the 7 from the gas 0.56 eV (77%) too low, the 5 splittings on the surface 0.29 eV (31%) too low and the 3 recombinations 0.28 eV (22%) too high. In rev-vdW-DF2, 29 differences between them of over 0.2 eV (0.87 on average) were 58% off, and 86% had the right sign. So rev-vdW-DF2 missed our pass mark (0.2 eV and 25%, with differences under 50% off and 85% right in sign). RPBE met it. Trends between faces are barely tested. No measured case had a halogen, a precursor or a large ligand, or was on Mo or a silicide.", "In all 26 whole reactions that were checked against tabulated enthalpies (of metal halides, carbonyls and RuO₄), all four methods put the way from the gaseous precursor to the film too far uphill, by a mean 1.6 to 1.9 eV a molecule (47% to 57% of the mean size). Their spread doesn't show this error, and how it's shared among the steps is unknown.", "That check is of clean faces. Among spectators only two values were checked, water's binding among O on Ru and CO's barrier to burning among O on Rh (with 0.44 of a layer, against the measured 0.5), and the mean absolute error was 0.18 eV (20% of the mean size) in rev-vdW-DF2, 0.33 (37%) in r²SCAN+rVV10, 0.18 (21%) in optB88-vdW and 0.27 (30%) in RPBE. These are too few for a pass.", "A lower arrangement may exist. A fragment that is no step's reactant has seldom had such a start.", "Of 161 random states and tops on covered faces, a search twice as long from another seed found one lower by over 0.1 eV for 29 (18%), by 1.12 eV at most, and only a higher one for 25. It found one for 1 of the 2 that had none.", "In 14 random cases with no spin in the narrower cells, VASP's r²SCAN+rVV10 gave the saddles' heights over their two ends within 0.008 eV of this program's on average (1.0% of their mean size), and 0.04 eV at worst."], "outcome": "The top is a saddle that was converged on DFT's forces, with a negative curvature along its mode. DFT relaxations from its two sides gave the structures before and after it. Those could stop at 0.05 eV/Å, so either may be a shelf and no true minimum.", "top_above_the_reactants_eV": {"covered": {"rev-vdW-DF2": 0.4, "r²SCAN+rVV10": 0.41, "optB88-vdW": 0.46, "RPBE": 0.72, "range": "0.32 eV, 64% of their mean size (0.06 eV without RPBE)"}}, "top_above_the_free_molecule_eV": {"covered": {"rev-vdW-DF2": -1.48, "r²SCAN+rVV10": -1.77, "optB88-vdW": -1.59, "RPBE": 0.63, "range": "2.40 eV, 176% of their mean size (0.29 eV without RPBE)", "signs": "differ, but only by RPBE's"}}, "rates": {"about": "By transition-state theory, at kT/h over the highest in free energy of the top and the two sides, with no tunnelling, diffusion or count of equivalent paths. Where two fragments meet, a constant is per site, and is to be multiplied by both coverages. The adsorbate's atoms vibrate harmonically on a rigid slab, with imaginary modes and those under 50 cm⁻¹ raised to that, which understates the entropy of what is loosely bound. They leave out the layer's own vibrations and the entropy of its arrangements. The products apart have no energy here, so no rise to them is counted.", "°C": [200, 300, 400], "forward": {"rev-vdW-DF2_zero_point_change_to_the_top_eV": 0.01, "rev-vdW-DF2_prefactor_over_the_top_at_300_°C_per_s": "1.0e+12", "log10_rate_constant_per_s": {"rev-vdW-DF2": [7.5, 8.3, 8.9], "r²SCAN+rVV10": [7.5, 8.3, 8.8], "optB88-vdW": [7.0, 7.8, 8.5], "RPBE": [4.1, 5.5, 6.5], "range": [3.4, 2.8, 2.4], "range_without_RPBE": [0.5, 0.5, 0.4]}}, "from_the_gas": {"about": "Of an ideal gas that is trapped at every collision, and then either leaves or takes this step, on 15 sites a nm².", "collisions_per_site_and_s_at_10_Pa": [4600.0, 4200.0, 3900.0], "log10_chance_per_collision": {"rev-vdW-DF2": [0.0, 0.0, 0.0], "r²SCAN+rVV10": [0.0, 0.0, 0.0], "optB88-vdW": [0.0, 0.0, 0.0], "RPBE": [-15.1, -13.8, -12.8], "range": [15.1, 13.8, 12.8], "range_without_RPBE": [0.0, 0.0, 0.0]}}}, "in_rev-vdW-DF2": {"apart": {"Pt(CH3)3(Cp)*": "Pt to 2 Pt; C to 1 Pt (×3)"}, "along_the_path": {"before": {"eV_against_the_top_on_the_structures_mesh": -0.01, "parting_Pt1–C22_Å": 2.33, "bonded": "Pt to 3 Pt; C to 1 Pt (×4)"}, "top": {"eV_against_the_top_on_the_structures_mesh": 0.0, "parting_Pt1–C22_Å": 2.54, "bonded": "Pt to 2 Pt; C to 1 Pt (×4)"}, "after": {"eV_against_the_top_on_the_structures_mesh": -0.21, "parting_Pt1–C22_Å": 3.56, "bonded": "Pt to 3 Pt; C to 1 Pt (×4)"}}, "at_the_top": {"bonds_to_the_slab_Å": {"Pt1–Pt(l)": [2.77, 2.92], "C14–Pt(l)": [2.16], "C16–Pt(l)": [2.22], "C18–Pt(l)": [2.22], "C20–Pt(l)": [2.23]}, "own_bonds_Å": {"Pt1–C2": 2.09, "Pt1–C6": 2.12, "Pt1–C10": 2.1, "C14–C16": 1.44, "C16–C18": 1.48, "C18–C20": 1.43, "C14–C22": 1.46, "C20–C22": 1.46}, "bader_charge_e": 0.28, "bader_charges_e": {"Pt1": 0.31, "C2": -0.06, "C6": -0.1, "C10": -0.08, "C14": -0.05, "C16": -0.06, "C18": -0.07, "C20": -0.06, "C22": -0.06}, "work_function_eV": {"the_layer_alone": 5.58, "with_it": 4.49}, "wavenumbers_cm-1": "39i 49 65 81 104 119 124 164 178 186 217 232 239 291 305 313 358 362 475 498 510 565 572 752 769 786 791 794 801 808 816 822 842 868 878 888 933 977 998 1036 1049 1173 1191 1231 1235 1282 1287 1353 1373 1388 1394 1401 1408 1421 1428 2913 2943 2946 3017 3028 3040 3043 3072 3075 3092 3101 3108 3118 3137", "structure_Å": "Pt1 0.00 0.00 3.63; C2 -0.17 -1.52 5.06; H3 0.80 -1.99 5.18; H4 -0.91 -2.26 4.73; H5 -0.51 -1.06 6.01; C6 -2.08 -0.36 3.68; H7 -2.39 -0.46 4.73; H8 -2.28 -1.30 3.14; H9 -2.61 0.48 3.23; C10 -0.70 1.53 4.89; H11 -0.97 1.12 5.88; H12 -1.58 2.00 4.42; H13 0.10 2.27 4.98; C14 2.61 1.60 4.83; H15 2.37 2.50 5.39; C16 3.85 1.39 4.13; H17 4.68 2.09 4.10; C18 4.05 -0.07 4.00; H19 5.02 -0.53 3.82; C20 2.94 -0.72 4.64; H21 2.93 -1.76 4.96; C22 2.03 0.30 5.13; H23 1.39 0.15 6.00; Pt(l) 2.58 -0.67 2.44; Pt(l) 0.44 -2.30 2.16; Pt(l) 2.23 1.98 2.74"}}, "notes": ["Pt(CH3)3(Cp)* is bound differently on the clean face (C to 1 Si), so the two faces' values are of unlike states.", "The clean face's top is no saddle.", "The two faces' tops are bound in unlike ways, so their difference includes a change of path."], "doubts": ["Some of these results are doubtful; see the notes after them."], "notes_on_the_results": {"doubts": ["In rev-vdW-DF2 1 of 5 starts of Pt(CH3)3(Cp)* didn't stay as they were. The lowest of those became Pt(CH3)3* + (Cp)*, 0.19 eV above the given state, which may be short-lived.", "The top moves an atom of the slab or the layer by 1.02 Å, so it doesn't simply lie on the face as that was cut."]}, "run_times": ["a search for a fragment's layers with the learned potential PET-MAD (128 atoms): 9,086 s on 16 vCPUs (AMD EPYC).", "anneals by molecular dynamics, and relaxations with a learned potential, and not DFT (124 atoms): 121 s on one shared H100.", "relaxations with a learned potential, and not DFT (124 atoms): 1 s on one shared H100.", "rev-vdW-DF2 relaxation of a slab in our DFT code, 5 runs (124 atoms): 222 to 484 s each on 16 vCPUs (AMD EPYC).", "rev-vdW-DF2 single point on a slab in our DFT code, with a search for lower electronic states, 4 runs (124 to 147 atoms): 56 to 1,425 s each on 16 vCPUs (AMD EPYC, Intel Xeon).", "a search for a fragment's poses with the learned potential PET-MAD (147 atoms): 1,866 s on 16 vCPUs (Intel Xeon).", "a search for a step's saddles with the learned potential PET-MAD, 2 runs (147 atoms): 2,611 to 3,801 s each on 16 vCPUs (Intel Xeon).", "rev-vdW-DF2 search for a saddle and its ends in our DFT code, with the learned potential PET-MAD choosing the steps, 2 runs (147 atoms): 4,121 to 17,258 s each on 16 vCPUs (AMD EPYC, Intel Xeon).", "r²SCAN+rVV10 single point on a slab in our DFT code, with a search for lower electronic states, 2 runs (124 to 147 atoms): 268 to 477 s each on 16 vCPUs (AMD EPYC, Intel Xeon).", "optB88-vdW single point on a slab in our DFT code, with a search for lower electronic states, 2 runs (124 to 147 atoms): 85 to 118 s each on 16 vCPUs (AMD EPYC, Intel Xeon).", "RPBE single point on a slab in our DFT code, with a search for lower electronic states, 2 runs (124 to 147 atoms): 66 to 224 s each on 16 vCPUs (AMD EPYC, Intel Xeon).", "rev-vdW-DF2 force constants of an adsorbate by finite differences in our DFT code, 4 runs (147 atoms): 1,138 to 3,135 s each on 16 vCPUs (AMD EPYC, Intel Xeon)."]}